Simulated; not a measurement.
{"formula": "Pb4MnSb6S14", "space_group": "P2_1/c", "property": "effective masses", "method": {"name": "r²SCAN without spin–orbit coupling or phonons, as the bare bands' conductivity masses, averaged over each edge's carriers at 300 K", "program": "The DFT code and BoltzTraP2 26.3.1", "known_error": "We have no test on magnets or on bands as narrow as its holes', whose masses depend strongly on the functional, and whose real carriers often hop as small polarons."}, "notes": ["A carrier's mass is the harmonic mean over directions.", "The distance to the next band is the least at one k-point, among the states within 0.1 eV of the edge.", "Spin–orbit coupling on its heavy atoms can change the masses markedly.", "The moments are held in their order, which a real crystal may have lost at 300 K. Another order, even of nearly the same energy, can halve or double a heavy mass.", "The remaining notes are on the crystal's structure and ground state.", "r²SCAN can choose the wrong magnetic order, or give one to a crystal that really has none."], "caution": "Some of these results are doubtful; see the notes after them.", "structure": {"cell": {"a": 4.1, "b": 19.448, "c": 15.865, "beta": 92.52}, "sites": [["Pb", "4e", 0.0498, 0.1409, 0.1836], ["Pb", "4e", 0.0852, 0.2459, 0.4217], ["Mn", "2a", 0, 0, 0], ["Sb", "4e", 0.3336, 0.6614, 0.877], ["Sb", "4e", 0.3472, 0.5555, 0.1044], ["Sb", "4e", 0.3868, 0.0577, 0.8143], ["S", "4e", 0.016, 0.6028, 0.5879], ["S", "4e", 0.0388, 0.0085, 0.2871], ["S", "4e", 0.0699, 0.1067, 0.4992], ["S", "4e", 0.1218, 0.2033, 0.7156], ["S", "4e", 0.3926, 0.7297, 0.4542], ["S", "4e", 0.4257, 0.6625, 0.1856], ["S", "4e", 0.4665, 0.5455, 0.4032]], "relaxed_in": "r²SCAN", "starting_structure": "a measured one from the Crystallography Open Database"}, "values": {"electron_mass_mₑ": 0.61, "electron_masses_by_direction_mₑ": {"at 2° from a": 0.25, "at 2° from the normal to the ab plane": 1.9, "along b": 2.5}, "electron_density_of_states_mass_mₑ": 0.82, "effective_density_of_conduction_states_at_300_K_per_cm3": 1.9e+19, "distance_to_the_next_conduction_band_of_its_spin_eV": 0.0, "hole_mass_mₑ": 3.6, "hole_masses_by_direction_mₑ": {"at 26° from [10−1]": 2.1, "along b": 4.9, "at 35° from [101]": 6.2}, "hole_density_of_states_mass_mₑ": 3.2, "effective_density_of_valence_states_at_300_K_per_cm3": 1.5e+20, "distance_to_the_next_valence_band_of_its_spin_eV": 0.0}, "ground_state": {"method": "r²SCAN", "program": "dft", "energy_above_hull_meV_per_atom": 3, "magnetic_order": "antiferromagnetic"}, "notes_on_the_results": {"notes": ["HSE06 puts a band edge in another valley, so the masses may differ from these.", "The magnetic cell is twice as large as the crystal's primitive cell. That folds the bands, so the next band can be the same one, brought from another wavevector.", "The remaining notes are on the crystal's structure and ground state.", "Without a U, the gap in r²SCAN of a compound with moments on an open d shell can be several times too narrow."]}, "run_times": {"this_property": ["r²SCAN single point with band energies, 11 runs (100 atoms, 16 k-points, spin-polarised): from 3.2 min (bands at 12 k-points) to 18 min (bands at 108 k-points) on 16 vCPUs (AMD EPYC), summing to 2.4 h.", "BoltzTraP2, band interpolation and Boltzmann transport (100 atoms, 22 bands, 340 irreducible k-points): 12 s on 4 vCPUs (AMD EPYC).", "Together these used 38 vCPU-hours."]}}